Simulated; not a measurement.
{"formula": "Na2LiHgBr5", "space_group": "Cmc2_1", "property": "orbital make-up of the electronic states", "method": {"name": "r²SCAN+rVV10, with Löwdin's projections of the states", "program": "our DFT code", "known_error": "In our tests on 61 crystals, our DFT code and VASP agreed within 0.05 eV on a centre and 1 point on a share nine times in ten, but another choice of orbitals often changes a share by 10 to 60% of itself, and typically moves a centre by 0.1 eV, or by 0.3 for an early metal's d and 0.7 for a metal's p."}, "notes": ["Our DFT code projects the states on free atoms' orbitals, made orthogonal by Löwdin's method, and our own script averages over energy, so counts and shares are approximate.", "A shell's centre is the mean energy of the middle 80% of its filled states, over all its element's atoms, and its marks are the means around their 10% and 90% points. Its count includes its share of the bonds, so a formally empty shell has one too.", "Energies are from the valence-band top, and states are counted down to −17 eV. A shell may have gaps between its marks, so its centre is a mean and needn't be a level. Weight in a distant band can pull a mark far out, and the centre too.", "The shares of the highest filled and the lowest empty state are means over any states that are degenerate with them. Those within 0.3 eV can differ, since a flatter band nearby can outweigh that state.", "These states are calculated without spin–orbit coupling, which would split Br 4p and Hg 5d.", "The remaining notes are on the crystal's structure and ground state.", "The gap of a halide in r²SCAN+rVV10 is typically 25 to 35% too narrow, by our tests."], "caution": "Some of these results are doubtful; see the notes after them.", "values": {"filled_shells": {"Hg 5d": {"electrons_per_atom": 10.0, "centre_eV": -5.72, "lower_mark_eV": -6.0, "upper_mark_eV": -4.5}, "Br 4p": {"electrons_per_atom": 5.6, "centre_eV": -1.7, "lower_mark_eV": -3.3, "upper_mark_eV": -0.6}}, "shares_within_0.3_eV_of_the_valence_band_top_percent": {"Br 4p": 90, "Hg 5d": 9, "the rest": 1}, "shares_within_0.3_eV_of_the_conduction_band_bottom_percent": {"Br 4p": 32, "the rest": 68}, "shares_of_the_highest_filled_state_percent": {"Br 4p": 90, "Hg 5d": 10, "the rest": 1}, "shares_of_the_lowest_empty_state_percent": {"Br 4p": 28, "the rest": 72}}, "structure": {"cell": {"a": 4.099, "b": 17.159, "c": 13.619}, "sites": [["Na", "4a", 0, 0.0881, 0], ["Na", "4a", 0, 0.1249, 0.3421], ["Li", "4a", 0, 0.4383, 0.2289], ["Hg", "4a", 0, 0.2207, 0.6262], ["Br", "4a", 0, 0.06, 0.6231], ["Br", "4a", 0, 0.2695, 0.9811], ["Br", "4a", 0, 0.2925, 0.273], ["Br", "4a", 0, 0.377, 0.6561], ["Br", "4a", 0, 0.502, 0.3903]], "relaxed_in": "r²SCAN+rVV10", "starting_structure": "a calculated one from the Alexandria database"}, "ground_state": {"method": "r²SCAN+rVV10", "program": "our DFT code", "energy_above_hull_meV_per_atom": 46, "magnetic_order": "none"}, "notes_on_the_results": {"notes": ["The rest of the states lies in shells that aren't named, such as most elements' outer s, or in no orbital, as between the atoms. At the conduction-band bottom it is so large that the named shells are a poor description. Most metals' empty p shells aren't projected on, so their neighbours' counts and shares take in part of that weight.", "The remaining notes are on the crystal's structure and ground state.", "The crystal's relaxation moved far from the starting structure."]}, "run_times": {"this_property": ["Our DFT code, r²SCAN+rVV10 single point with density of states (18 atoms, 147 k-points, 784-point k-mesh for the density of states): 2.8 min on 16 vCPUs (Intel Xeon)."]}}